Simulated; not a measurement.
{"formula": "AgInCl4", "space_group": "P-42c", "property": "spin–orbit splittings at the band edges", "method": {"name": "r²SCAN with spin–orbit coupling", "program": "dft", "known_error": "In our tests on 11 semiconductors with no atom heavier than tellurium, r²SCAN's split-off energies were typically 5% under the measured ones (in Carrier and Wei, arXiv:cond-mat/0403409), while its gaps are usually too narrow, and its spin splittings have had only one test against measurement (Sakano et al., arXiv:1205.3005)."}, "notes": ["The bands, and so the gap, were made self-consistent with spin–orbit coupling, with no atom moved.", "The remaining notes are on the crystal's structure and ground state.", "r²SCAN+rVV10 puts Cu's and Ag's filled d levels too high, so such a compound's gap is typically 1 to 2 eV too narrow, and can close."], "structure": {"cell": {"a": 5.374, "c": 11.848}, "sites": [["Ag", "2e", 0, 0, 0], ["In", "2b", 0.5, 0, 0.25], ["Cl", "8n", 0.27, 0.2591, 0.6337]], "relaxed_in": "r²SCAN+rVV10", "starting_structure": "a calculated one, made by putting other elements into a structure from the Materials Project or the Crystallography Open Database and relaxing it with the learned potential PET-OMat"}, "values": {"r²SCAN_gap_without_the_coupling_eV": 2.78, "r²SCAN_gap_with_the_coupling_eV": 2.71, "valence_top_at": "M", "conduction_bottom_at": "Γ", "valence_spin_splitting_meV": 0, "valence_spin_splitting_coefficient_α_eV_Å": "under 0.05", "conduction_spin_splitting_meV": 0, "conduction_spin_splitting_coefficient_α_eV_Å": "under 0.05"}, "ground_state": {"method": "r²SCAN+rVV10", "program": "dft", "energy_above_hull_meV_per_atom": 97, "magnetic_order": "none"}, "notes_on_the_results": {"notes": ["Without the coupling, neither edge is a threefold level that lies clear of the other bands, so no split-off energy is given.", "Spins at the valence edge: the band's two branches lie within 1 meV of each other. Near M they have no splitting that is linear in k, or one with a coefficient under 0.05 eV Å. The fit gives about 0.015, which is too small to be resolved here.", "Spins at the conduction edge: the band's two branches lie within 1 meV of each other. Near Γ they have no splitting that is linear in k, or one with a coefficient under 0.05 eV Å."]}, "run_times": {"this_property": ["r²SCAN single point, 2 runs (12 atoms): 8 s (32 k-points) and 21 s (128 k-points) on 4 vCPUs (Intel Xeon).", "r²SCAN single point with band energies, 2 runs (12 atoms, 32 k-points): 13 s (bands at 13 k-points) and 19 s (bands at 26 k-points) on 4 vCPUs (Intel Xeon).", "r²SCAN+SOC single point with band energies (12 atoms, 32 k-points, with a search for the band edges over many further k-points): 21 s on 16 vCPUs (AMD EPYC).", "Together these used 9.7 vCPU-minutes."]}}